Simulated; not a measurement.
{"formula": "Ni6SbTe2", "space_group": "I4mm", "property": "orbital make-up of the electronic states", "method": {"name": "r²SCAN, with Löwdin's projections of the states", "program": "our DFT code", "known_error": "In our tests on 61 crystals, our DFT code and VASP agreed within 0.05 eV on a centre and 1 point on a share nine times in ten, but another choice of orbitals often changes a share by 10 to 60% of itself, and typically moves a centre by 0.1 eV, or by 0.3 for an early metal's d and 0.7 for a metal's p."}, "notes": ["Our DFT code projects the states on free atoms' orbitals, made orthogonal by Löwdin's method, and our own script averages over energy, so counts and shares are approximate.", "A shell's centre is the mean energy of the middle 80% of its filled states, over all its element's atoms, and its marks are the means around their 10% and 90% points. Its count includes its share of the bonds, so a formally empty shell has one too.", "Energies are from the Fermi level, and states are counted down to −12 eV, or −17 for Sb 5s, Sb 5p, Te 5s and Te 5p. A shell may have gaps between its marks, so its centre is a mean and needn't be a level. Weight in a distant band can pull a mark far out, and the centre too.", "Densities of states are of both spins, and are converged to about 5%, except beside narrow peaks and in dips. Those at the Fermi level are averaged over about 0.1 eV, so beside a steep edge they take in its tail.", "The rest of the states lies in shells that aren't named, such as most elements' outer s, or in no orbital, as between the atoms. Most metals' empty p shells aren't projected on, so their neighbours' counts and shares take in part of that weight.", "These states are calculated without spin–orbit coupling, which would split Sb 5p and Te 5p."], "values": {"filled_shells": {"Ni 3d": {"electrons_per_atom": 8.9, "centre_eV": -1.95, "lower_mark_eV": -3.8, "upper_mark_eV": -0.7}, "Sb 5s": {"electrons_per_atom": 1.6, "centre_eV": -11.19, "lower_mark_eV": -12.3, "upper_mark_eV": -6.0}, "Sb 5p": {"electrons_per_atom": 3.6, "centre_eV": -5.35, "lower_mark_eV": -7.3, "upper_mark_eV": -2.6}, "Te 5s": {"electrons_per_atom": 1.8, "centre_eV": -12.62, "lower_mark_eV": -13.7, "upper_mark_eV": -7.7}, "Te 5p": {"electrons_per_atom": 4.3, "centre_eV": -4.65, "lower_mark_eV": -6.9, "upper_mark_eV": -1.5}}, "states_at_the_fermi_level_per_eV_per_atom": 0.62, "mean_states_per_eV_per_atom_in_ranges_from_the_fermi_level": {"−1.5 to 0 eV": 1.59, "−0.3 to 0 eV": 0.69, "0 to 0.3 eV": 0.64, "0 to 1.5 eV": 0.44}, "shares_at_the_fermi_level_percent": {"Ni 3d": 72, "Te 5p": 15, "Sb 5p": 6, "Te 5s": 1, "Sb 5s": 1, "the rest": 6}, "states_at_the_fermi_level_per_eV_per_atom_of_its_element": {"Ni 3d": 0.67, "Sb 5s": 0.031, "Sb 5p": 0.35, "Te 5s": 0.025, "Te 5p": 0.41}}, "structure": {"cell": {"a": 3.795, "c": 18.933}, "sites": [["Ni", "2a", 0, 0, 0], ["Ni", "2a", 0, 0, 0.3085], ["Ni", "4b", 0, 0.5, 0.0922], ["Ni", "4b", 0, 0.5, 0.4063], ["Sb", "2a", 0, 0, 0.4986], ["Te", "2a", 0, 0, 0.1762], ["Te", "2a", 0, 0, 0.8164]], "relaxed_in": "r²SCAN", "starting_structure": "a calculated one from the Materials Project"}, "ground_state": {"method": "r²SCAN", "program": "our DFT code", "energy_above_hull_meV_per_atom": 36, "magnetic_order": "none"}, "notes_on_the_results": {"notes": ["Within 1.5 eV of the Fermi level the density of states, per eV and atom and averaged over about 0.1 eV, is highest (3.05) at −1.15 eV. It stays above half of that from −2.83 to −1.02 eV, which reaches beyond those 1.5 eV. Within 1.5 eV of the Fermi level it is lowest (0.16) at +1.45 eV."]}, "run_times": {"this_property": ["Our DFT code, r²SCAN single point with density of states (9 atoms, 10×10×10 k-mesh, 18×18×18 k-mesh for the density of states): 65 s on 16 vCPUs (AMD EPYC)."]}}